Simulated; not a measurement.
{"formula": "Co6AuP4", "space_group": "P-6m2", "property": "magnetocrystalline anisotropy and orbital moments", "method": {"name": "r²SCAN with spin–orbit coupling, in the projected form, by second variation, summed by tetrahedra, without the spins' canting", "program": "dft", "known_error": "On 20 ferromagnetic metals in our tests, given their measured structures and orders, it had the measured easy direction for 16 and the anisotropy constant within a factor of two for 10, but another order can reverse its sign. r²SCAN has no unique form for spins that can tilt. On 60 random magnets with small cells, in the DFT code but with smearing, older PAW data and coarser k-meshes, the spin–orbit part in its multicollinear form, which we trust less, differed from the projected form's by a median of 21%, and had the other sign for 6."}, "notes": ["With so heavy an element, second variation can be a third off a self-consistent result.", "The anisotropy is for 0 K, and includes the dipolar energy. We haven't tested the orbital moments against measurements.", "The remaining notes are on the crystal's structure and ground state.", "r²SCAN puts the magnetic metals Cr, Fe and Co too low in energy beside many of their compounds, so one that has been made can seem unstable, most of all where that element is among its competing phases.", "r²SCAN can give a metal moments that are too large, or that the real one lacks, and can choose the wrong order."], "caution": "The crystal's structure or ground state is in some doubt; see the notes after the results.", "values": {"anisotropy_constant_MJ_per_m3": 0.0093, "anisotropy_energy_meV_per_magnetic_atom": 0.0024, "easy_axis": "c", "hard_axis": "a", "direction_is_clear_of_the_k_point_error": true, "orbital_moments_μB": {"spins along c": {"Co1": 0.024}, "spins along [120]": {"Co1": 0.007}}}, "structure": {"cell": {"a": 6.582, "c": 3.29}, "sites": [["Co", "3j", 0.5365, 0.4635, 0], ["Co", "3k", 0.1955, 0.8045, 0.5], ["Au", "1a", 0, 0, 0], ["P", "1c", "1/3", "2/3", 0], ["P", "3k", 0.8126, 0.1874, 0.5]], "relaxed_in": "r²SCAN", "starting_structure": "a calculated one from the Open Quantum Materials Database"}, "ground_state": {"method": "r²SCAN", "program": "dft", "energy_above_hull_meV_per_atom": 83, "magnetic_order": "antiferromagnetic", "kind_of_order_is_decided_in_this_method": false}, "notes_on_the_results": {"notes": ["In the calculated order, spins are parallel out to 2.57 Å, and opposed in all of the Co1–Co1 pairs at 3.29 Å and in 2/3 at 4.01 Å. An element's sites are numbered as they come in the structure. The real crystal's pattern can be another.", "Spin–orbit coupling is added to the collinear state by second variation. In r²SCAN the spin moments within atomic spheres are Co1 ±0.56 and ±0.46 μB.", "The easiest direction is c. Spins along [120] cost 0.0024 meV per magnetic atom more, and along a, the hardest, 0.0153. The barrier between the first two is K = 0.0093 MJ/m³, to within about 0.0037 from the k-points and how they are summed. The order has less symmetry than the crystal, and this is for the domain whose spins are reversed by the shortest step along [110] and kept by that along a.", "In meV per magnetic atom, the energy along [120] less that along c is made of +0.0029 from spin–orbit coupling in second variation with smearing, +0.0014 from removing the smearing and −0.0019 from the dipolar fields between the atoms (without a sample's shape). Half the change in each element's spin–orbit energy is Co +0.0051, Au −0.0013, P +0.0000. That splits what two elements cause together equally between them, and would add up to the first part if second order were exact.", "Orbital moments are means over a site's atoms, projected on orthogonalised (Löwdin) atomic orbitals, in second variation, and positive where parallel to the atom's spin.", "The dipolar part is summed over the spin density of the run without spin–orbit coupling. It leaves out each atom's field on itself, taking an atom to be all the points that lie nearest to it.", "In its projected form, r²SCAN sees the spin density only along the direction that is being tested, so a tilt of the spins away from that direction has no exchange field. Symmetry lets the spins cant when they lie along some of these directions. The projected form leaves out the energy of that canting, which can exceed the whole anisotropy, and reverse its sign.", "The finest k-mesh has 1,728 points. The directions' energies are summed on it by tetrahedra, which have no smearing but converge more slowly with the k-mesh. The density, the spin and orbital moments and the elements' shares have a Gaussian smearing of 0.1 eV. The PAW data and the cutoff, of 561 eV, are the defaults of the DFT code.", "The remaining notes are on the crystal's structure and ground state.", "The magnetic order is undecided, since the lowest states are too close to rank with confidence."]}, "run_times": {"this_property": ["r²SCAN single point (22 atoms, 6×6×6 k-mesh, spin-polarised): 2.0 min on 8 vCPUs (Intel Xeon).", "NumPy and SciPy, dipolar sum over the spin density: 16 s on 8 vCPUs (Intel Xeon).", "r²SCAN single point with force-theorem magnetic anisotropy, continued from the converged state (22 atoms, 6×6×6 k-mesh, 12×12×12 k-mesh for the non-self-consistent bands, spin-polarised): 23 min on 8 vCPUs (Intel Xeon).", "Together these used 3.4 vCPU-hours."]}}